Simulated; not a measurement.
{"formula": "PbCoPaO5", "space_group": "C2/c", "property": "magnetic ground state among collinear orders", "method": {"name": "r²SCAN+U (U = 2.3 eV on Co)", "program": "dft", "known_error": "On oxides and halides with a U in our tests, it told rightly whether a magnet has a net moment or is an antiferromagnet in 158 of 184, missed measured ordered moments by 0.3 μB on average, and gave an order to 10 of 11 that really have none."}, "notes": ["The moments are spins alone, and a site's is that within a sphere whose radius is about 0.4 of its atom's shortest bond.", "A label such as O2 counts that element's sites, in the structure's order.", "The values with spin–orbit coupling rest on a further run, with no atom moved and the spins started along c. All the others leave it out.", "Few compounds of Pa have been made, so a missing competing phase is likelier than usual.", "In our tests on oxides, the gap in r²SCAN with a U missed measured ones by 0.5 eV on average, and was about as often too wide as too narrow."], "caution": "Some of these results are doubtful; see the notes after them.", "structure": {"cell": {"a": 7.048, "b": 9.811, "c": 7.949, "beta": 112.66}, "sites": [["Pb", "4e", 0, 0.3364, 0.25], ["Co", "4e", 0, 0.6809, 0.25], ["Pa", "4a", 0, 0, 0], ["O", "4e", 0, 0.0847, 0.25], ["O", "8f", 0.1032, 0.2018, 0.6201], ["O", "8f", 0.1788, 0.4428, 0.9124]], "relaxed_in": "r²SCAN+U (U = 2.3 eV on Co)", "starting_structure": "a calculated one from the Alexandria database"}, "values": {"magnetic_order": "antiferromagnetic", "kind_of_order_is_decided_in_this_method": true, "net_moment_μB_per_formula_unit": 0.0, "site_moments_μB": {"Co": [2.86, -2.86], "O2": [0.16, -0.16], "O3": [0.17, -0.17]}, "with_spin_orbit": {"sizes_of_spin_moments_μB": {"Co": 2.85, "O": {"from": 0.0, "to": 0.17}}}, "without_it_on_the_same_k_points": {"sizes_of_spin_moments_μB": {"Co": 2.86, "O": {"from": 0.0, "to": 0.17}}}, "list_of_orders": [{"order": "the ground state's order (spins opposed in all of the Co–Co pairs at 4.39 Å, all at 5.33 Å and none at 6.04 Å)", "energy_meV_per_magnetic_atom": -7.9}, {"order": "spins opposed in all of the Co–Co pairs at 4.39 Å, half at 5.33 Å and half at 6.04 Å", "energy_meV_per_magnetic_atom": -5.9}, {"order": "spins opposed in all of the Co–Co pairs at 4.39 Å, none at 5.33 Å and all at 6.04 Å", "energy_meV_per_magnetic_atom": -4.6}, {"order": "spins opposed in half of the Co–Co pairs at 4.39 Å, half at 5.33 Å and none at 6.04 Å", "energy_meV_per_magnetic_atom": -4.1}, {"order": "parallel spins", "energy_meV_per_magnetic_atom": 0}]}, "ground_state": {"method": "r²SCAN+U", "program": "dft", "energy_above_hull_meV_per_atom": 145}, "notes_on_the_results": {"notes": ["By their coarse meshes of k-points, the list's energies can be several meV off.", "Spins are opposed in all of the Co–Co pairs at 4.39 Å and in all at 5.33 Å. The spins form alternating (001) layers, 3.7 Å apart.", "This is the lowest state found from 11 collinear starts. The list's distances and energies, per Co, are from rougher runs with fewer k-points, on the structure relaxed from parallel spins. With the full k-points, and relaxed only where that promised a gain, this state lies 7.8 meV per Co below parallel spins. Relaxing this order promised next to no gain, so its structure is the one to which the parallel start relaxed. The list leaves out further states, from −3.7 up.", "The electrons with a U may settle in several states, and this is the lowest that a search found in this cell."]}}